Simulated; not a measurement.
{"material": "amorphous SiTiO₄ on monolayer WS₂", "family": "amorphous insulators on monolayer channels", "design": {"channel": "WS2", "host": "Si", "guest": "Ti", "share": 0.5, "nitrogen": 0}, "what": "one periodic stack of amorphous SiTiO₄ and monolayer WS₂, with two interfaces", "formula": "Ti20W12H8O84S24Si20", "method": "A stack is periodic, with one perfect trigonal prismatic sheet of 12 formula units between the two faces of a film of the insulator. The film was melted and quenched alone by the learned potential PET-MAD, with every mass set to 25 u, and four hydrogens on each face, which extra anions balance (two H₂O in an oxide). Restraints kept it within 21 Å, the anions apart, and each hydrogen on an anion near its face. That potential, with D3's dispersion, laid the sheet on the film and set the stack's height. Then r²SCAN+rVV10 relaxed its atoms for up to about eight steps at Γ, and r²SCAN at one other k-point lined up the sheet and the film's middle by the potentials at their atoms. The insulator's edges are medians over 6 cells of the glass alone, which PET-MAD quenched and r²SCAN relaxed. They are from PBE0 with 1/ε∞ of exact exchange, in one snapshot of PET-MAD's zero-point and 300 K vibrations. The sheet is cut from the 2H crystal, as r²SCAN+rVV10 relaxes that. Its edges are the free sheet's in HSE06, each moved as spin–orbit coupling moves r²SCAN's. The code is our DFT code, but for the crystal, the spin–orbit shifts and the glass's ε∞, which are VASP's.", "check_against_measurements": {"summary": "This method failed its check, against 20 barriers for holes by photoemission on MoS₂ and WS₂ of one or more layers. A change of insulator was 1.31 eV off (root mean square), where 0.5 was allowed and predicting no change gives 1.28. The values were 1.0 eV off, and the worst, one each of TiO₂ and ZnO, 2.5 eV. Three changes of channel on silica were 0.95 eV off, against 0.57. Six conduction edges by internal photoemission were from 0.4 eV too low to 1.4 eV too high. These figures are from before hydrogen was tethered to the anions in the melt. The channel's gap, which the barrier for electrons subtracts, is unchecked, as are the density, the permittivity and the bonds.", "properties": {}}, "caveats": ["The barriers rest on the dipoles of the film's faces, which the potential and the assumed amount of hydrogen set, and the standard errors leave that out. The potential feels no long-range field, and nothing keeps a film unpolarised. So a stack's barriers are for the film's middle, between faces whose own can differ by 2 eV. An insulator that is grown on a sheet may meet it quite differently, and its screening of the sheet's gap isn't included.", "A stack has a gap if r²SCAN gives it over 0.3 eV at its one k-point. The others are averaged in, and the mean is unsound if they are the majority.", "By our own rule, a cell is partly crystallised if its cations' strongest Bragg peak is over half a perfect crystal's. Glassy ones have 0.15 to 0.4 of it, and some lie between.", "The hybrid's gaps of these glasses can miss those of real films by about 2 eV either way. Silica's is 9.9 eV against a measured 8.9 (Afanas'ev and Stesmans, 2000).", "The quick quench leaves defects in some films, such as molecules of water, or silicon with under four anions."], "against_photoemission": "This very pair wasn't compared. In the check's SiO₂ on monolayer WS₂, the barrier for holes is 0.97 eV above one group's measured value. In the check's SiO₂ on multilayer WS₂, the insulator's conduction edge over the channel's valence edge is 0.59 eV above one group's measured value, and the barrier for holes is 0.85 eV above one group's measured value. This design may miss by another amount.", "this_stack": {"electron_barrier_ev": 0.509, "hole_barrier_ev": 3.98, "r2scan_gap_at_one_k_point_ev": 1.225}, "mean_of_all_stacks": {"electron_barrier_ev": 0.692, "hole_barrier_ev": 3.798, "percent_with_a_gap": 100.0}, "partly_crystallised": false, "strongest_bragg_peak_of_the_cations": 0.208, "closest_pair_across_without_hydrogen": {"atoms": "S–O", "angstrom": 2.94}, "hydrogens_on_no_anion": 0, "oxygens_with_two_or_more_hydrogens": 0, "silicons_with_under_four_anions": 0, "quench_ps": 14.7, "structure_from_learned_potential": {"lattice_angstrom": [[10.97, 0.0, 0.0], [-5.485, 9.5, 0.0], [0.0, 0.0, 28.502]], "sites_fractional": [["W", 0.1381, 0.6494, 0.0588], ["S", 0.8054, 0.316, 0.0039], ["S", 0.8039, 0.3167, 0.1133], ["W", 0.3046, 0.9827, 0.0586], ["S", 0.9718, 0.6497, 0.0039], ["S", 0.971, 0.6486, 0.1133], ["W", 0.1379, 0.1493, 0.0591], ["S", 0.8047, 0.8167, 0.0045], ["S", 0.8043, 0.8145, 0.114], ["W", 0.3047, 0.4821, 0.0593], ["S", 0.9694, 0.1478, 0.0054], ["S", 0.9722, 0.1507, 0.1144], ["W", 0.4716, 0.8162, 0.0593], ["S", 0.1385, 0.4821, 0.0047], ["S", 0.138, 0.4832, 0.1138], ["W", 0.4701, 0.3151, 0.058], ["S", 0.1376, 0.9831, 0.0041], ["S", 0.1386, 0.9831, 0.1137], ["W", 0.6374, 0.6492, 0.0588], ["S", 0.3032, 0.3159, 0.004], ["S", 0.3054, 0.3158, 0.1135], ["W", 0.8041, 0.9823, 0.0599], ["S", 0.4707, 0.6492, 0.0044], ["S", 0.4712, 0.6491, 0.114], ["W", 0.6375, 0.1493, 0.0587], ["S", 0.3053, 0.8155, 0.0042], ["S", 0.3045, 0.8163, 0.1137], ["W", 0.8043, 0.4827, 0.0585], ["S", 0.4714, 0.1487, 0.0035], ["S", 0.4708, 0.1498, 0.1131], ["W", 0.9715, 0.816, 0.059], ["S", 0.638, 0.4833, 0.0035], ["S", 0.636, 0.4814, 0.1124], ["W", 0.9712, 0.3159, 0.0593], ["S", 0.6385, 0.9824, 0.0046], ["S", 0.6373, 0.984, 0.1141], ["Si", 0.8264, 0.839, 0.7525], ["O", 0.7833, 0.5161, 0.393], ["O", 0.1419, 0.0901, 0.8395], ["Ti", 0.9113, 0.4265, 0.7527], ["Ti", 0.5095, 0.537, 0.7548], ["O", 0.5433, 0.9213, 0.2314], ["Ti", 0.1941, 0.2594, 0.8664], ["Si", 0.2487, 0.8372, 0.5308], ["O", 0.7035, 0.4127, 0.2908], ["O", 0.8845, 0.1426, 0.338], ["Ti", 0.5738, 0.053, 0.6553], ["O", 0.9836, 0.0001, 0.5054], ["Ti", 0.648, 0.4118, 0.6668], ["O", 0.5872, 0.2297, 0.5284], ["O", 0.3797, 0.9682, 0.3666], ["O", 0.6713, 0.7033, 0.7483], ["Ti", 0.547, 0.6299, 0.5028], ["O", 0.6185, 0.665, 0.5613], ["O", 0.1049, 0.7441, 0.6636], ["O", 0.7439, 0.8672, 0.2884], ["O", 0.681, 0.759, 0.4649], ["O", 0.1675, 0.9239, 0.529], ["O", 0.9997, 0.6899, 0.8507], ["O", 0.2159, 0.26, 0.4813], ["O", 0.8489, 0.0127, 0.4216], ["O", 0.2021, 0.1124, 0.747], ["O", 0.3823, 0.3251, 0.8761], ["O", 0.8028, 0.9871, 0.5691], ["O", 0.5379, 0.1393, 0.4426], ["O", 0.5138, 0.4448, 0.5033], ["O", 0.4814, 0.3901, 0.2282], ["O", 0.003, 0.4883, 0.9052], ["O", 0.5197, 0.3083, 0.3906], ["O", 0.7898, 0.6109, 0.6464], ["O", 0.2391, 0.9986, 0.6288], ["Si", 0.2513, 0.6218, 0.4663], ["Ti", 0.42, 0.8296, 0.3774], ["O", 0.8968, 0.4311, 0.8182], ["O", 0.0839, 0.2313, 0.4009], ["Ti", 0.9389, 0.6812, 0.6928], ["O", 0.3208, 0.3958, 0.2995], ["O", 0.0987, 0.2693, 0.9164], ["O", 0.9137, 0.3471, 0.2877], ["O", 0.72, 0.0474, 0.6832], ["Ti", 0.1722, 0.076, 0.4956], ["O", 0.9039, 0.8277, 0.7998], ["O", 0.9187, 0.8313, 0.7083], ["Ti", 0.2291, 0.4933, 0.7783], ["Si", 0.9546, 0.0958, 0.3781], ["O", 0.1835, 0.6929, 0.5], ["O", 0.8969, 0.8078, 0.5751], ["Ti", 0.4953, 0.3284, 0.5492], ["O", 0.0917, 0.4909, 0.7402], ["O", 0.3915, 0.6413, 0.4939], ["O", 0.3974, 0.1607, 0.8109], ["O", 0.2917, 0.1747, 0.3546], ["O", 0.8252, 0.9849, 0.7549], ["Si", 0.2173, 0.1217, 0.6085], ["Si", 0.5506, 0.064, 0.2518], ["O", 0.1742, 0.5993, 0.8328], ["Si", 0.3838, 0.4537, 0.2478], ["O", 0.4503, 0.7736, 0.321], ["Ti", 0.3713, 0.1131, 0.3958], ["Si", 0.7401, 0.0875, 0.5585], ["Si", 0.0138, 0.7707, 0.8011], ["O", 0.3928, 0.9056, 0.6646], ["O", 0.8641, 0.7197, 0.3114], ["O", 0.2359, 0.0443, 0.4424], ["Ti", 0.7335, 0.5478, 0.3356], ["O", 0.8091, 0.3644, 0.4666], ["O", 0.4056, 0.9459, 0.5104], ["Ti", 0.7952, 0.3645, 0.5267], ["O", 0.3381, 0.4307, 0.4068], ["O", 0.821, 0.4668, 0.7034], ["O", 0.541, 0.4453, 0.703], ["O", 0.2512, 0.4068, 0.212], ["Si", 0.8357, 0.8437, 0.3286], ["O", 0.1649, 0.3527, 0.8208], ["Ti", 0.6945, 0.3346, 0.4124], ["Si", 0.4869, 0.3122, 0.8384], ["O", 0.8112, 0.5269, 0.5475], ["Si", 0.8027, 0.2202, 0.3212], ["Si", 0.5445, 0.0834, 0.4935], ["O", 0.2558, 0.7948, 0.5851], ["O", 0.059, 0.0735, 0.5937], ["O", 0.9776, 0.9811, 0.3481], ["O", 0.7325, 0.7796, 0.3748], ["O", 0.5344, 0.4396, 0.8005], ["O", 0.1763, 0.8984, 0.797], ["O", 0.3981, 0.0379, 0.268], ["O", 0.4855, 0.6252, 0.245], ["Si", 0.7101, 0.8585, 0.4192], ["Si", 0.9341, 0.9639, 0.5594], ["O", 0.6106, 0.1977, 0.2159], ["Ti", 0.7573, 0.6317, 0.5835], ["O", 0.4104, 0.6211, 0.7824], ["O", 0.5647, 0.5267, 0.337], ["O", 0.5816, 0.4167, 0.6022], ["Si", 0.2309, 0.0661, 0.7983], ["Si", 0.0109, 0.5485, 0.8527], ["O", 0.3111, 0.1904, 0.5599], ["O", 0.7869, 0.5045, 0.1998], ["O", 0.5775, 0.8828, 0.4111], ["Si", 0.2479, 0.8571, 0.6358], ["O", 0.2633, 0.2382, 0.6494], ["O", 0.287, 0.6981, 0.4157], ["Ti", 0.5599, 0.7972, 0.2708], ["O", 0.61, 0.0454, 0.5944], ["O", 0.0068, 0.1827, 0.7001], ["O", 0.9784, 0.659, 0.7581], ["O", 0.6221, 0.3238, 0.865], ["O", 0.6765, 0.0612, 0.5052], ["Si", 0.8469, 0.1132, 0.7211], ["O", 0.8349, 0.2371, 0.7481], ["O", 0.1493, 0.4537, 0.4581], ["O", 0.2951, 0.4056, 0.7343], ["O", 0.8485, 0.2573, 0.5618], ["Ti", 0.1898, 0.2326, 0.7068], ["Ti", 0.6358, 0.3713, 0.2322], ["O", 0.7559, 0.265, 0.3691], ["Si", 0.1957, 0.3425, 0.438], ["Ti", 0.3935, 0.3717, 0.355], ["O", 0.6584, 0.1071, 0.2958], ["O", 0.5875, 0.2217, 0.6657], ["H", 0.8245, 0.6039, 0.2041], ["H", 0.3673, 0.004, 0.2995], ["H", 0.1648, 0.3811, 0.2283], ["H", 0.884, 0.4118, 0.2777], ["H", 0.0593, 0.3309, 0.9181], ["H", 0.2388, 0.6993, 0.8347], ["H", 0.7037, 0.3438, 0.8463], ["H", 0.9186, 0.4594, 0.9233]]}, "structure_after_r2scan": {"lattice_angstrom": [[10.97, 0.0, 0.0], [-5.485, 9.5, 0.0], [0.0, 0.0, 28.502]], "sites_fractional": [["W", 0.0992, 0.5819, 0.0573], ["S", 0.7651, 0.248, 0.0023], ["S", 0.7654, 0.2483, 0.1125], ["W", 0.2649, 0.9147, 0.0573], ["S", 0.9312, 0.5812, 0.0026], ["S", 0.9328, 0.5816, 0.1119], ["W", 0.0982, 0.0816, 0.0575], ["S", 0.7643, 0.7481, 0.0027], ["S", 0.765, 0.7478, 0.1128], ["W", 0.2654, 0.4146, 0.0577], ["S", 0.9304, 0.0803, 0.0028], ["S", 0.9318, 0.0818, 0.1129], ["W", 0.4318, 0.7481, 0.0576], ["S", 0.0988, 0.4148, 0.003], ["S", 0.0984, 0.415, 0.1126], ["W", 0.4308, 0.247, 0.0572], ["S", 0.0983, 0.9153, 0.0023], ["S", 0.0985, 0.9149, 0.1125], ["W", 0.5979, 0.5809, 0.0577], ["S", 0.2649, 0.2479, 0.0025], ["S", 0.2651, 0.2478, 0.1127], ["W", 0.7646, 0.9146, 0.0579], ["S", 0.4318, 0.5813, 0.0026], ["S", 0.4317, 0.5814, 0.1129], ["W", 0.5984, 0.0816, 0.0575], ["S", 0.2658, 0.7484, 0.0022], ["S", 0.2651, 0.7484, 0.1126], ["W", 0.7645, 0.414, 0.0575], ["S", 0.4318, 0.081, 0.0022], ["S", 0.4312, 0.081, 0.1125], ["W", 0.9317, 0.7487, 0.0574], ["S", 0.5978, 0.4145, 0.0024], ["S", 0.5963, 0.4118, 0.1122], ["W", 0.9315, 0.2479, 0.0576], ["S", 0.5986, 0.9148, 0.0026], ["S", 0.598, 0.9151, 0.1128], ["Si", 0.8383, 0.8549, 0.7507], ["O", 0.7915, 0.5214, 0.3898], ["O", 0.1484, 0.1031, 0.8363], ["Ti", 0.9246, 0.4448, 0.753], ["Ti", 0.5208, 0.5539, 0.7542], ["O", 0.5507, 0.9472, 0.2349], ["Ti", 0.1942, 0.2679, 0.8649], ["Si", 0.2595, 0.8535, 0.5312], ["O", 0.711, 0.4325, 0.287], ["O", 0.9465, 0.2153, 0.3421], ["Ti", 0.5873, 0.0701, 0.6544], ["O", 0.9929, 0.0142, 0.5013], ["Ti", 0.6608, 0.4294, 0.6658], ["O", 0.6015, 0.2476, 0.5258], ["O", 0.3737, 0.9741, 0.3685], ["O", 0.6811, 0.7221, 0.7464], ["Ti", 0.559, 0.653, 0.5044], ["O", 0.6259, 0.6834, 0.5637], ["O", 0.119, 0.7546, 0.6635], ["O", 0.7423, 0.8865, 0.2923], ["O", 0.6928, 0.7915, 0.4688], ["O", 0.1753, 0.9373, 0.5297], ["O", 0.0152, 0.7118, 0.8494], ["O", 0.2418, 0.2844, 0.4903], ["O", 0.8316, 0.0433, 0.4185], ["O", 0.2136, 0.1336, 0.7444], ["O", 0.3838, 0.3409, 0.8734], ["O", 0.8188, 0.0084, 0.5677], ["O", 0.5464, 0.1518, 0.441], ["O", 0.534, 0.471, 0.5024], ["O", 0.4727, 0.4002, 0.2319], ["O", 0.028, 0.5198, 0.9052], ["O", 0.5244, 0.3219, 0.3906], ["O", 0.8049, 0.6248, 0.6437], ["O", 0.2419, 0.0101, 0.6306], ["Si", 0.2542, 0.6298, 0.4687], ["Ti", 0.4099, 0.8333, 0.3797], ["O", 0.9162, 0.4517, 0.8183], ["O", 0.0923, 0.2224, 0.4148], ["Ti", 0.9512, 0.6945, 0.6916], ["O", 0.3227, 0.418, 0.3035], ["O", 0.0878, 0.2554, 0.9141], ["O", 0.9502, 0.417, 0.2973], ["O", 0.7341, 0.0661, 0.6822], ["Ti", 0.1846, 0.093, 0.4971], ["O", 0.9144, 0.8417, 0.7979], ["O", 0.9292, 0.8436, 0.7065], ["Ti", 0.24, 0.5082, 0.7774], ["Si", 0.9631, 0.1212, 0.382], ["O", 0.1904, 0.7053, 0.5023], ["O", 0.9068, 0.8244, 0.5725], ["Ti", 0.5138, 0.3497, 0.5474], ["O", 0.1031, 0.5067, 0.7388], ["O", 0.3994, 0.6565, 0.4946], ["O", 0.4068, 0.1795, 0.8085], ["O", 0.294, 0.1905, 0.3552], ["O", 0.842, 0.0034, 0.753], ["Si", 0.2322, 0.1366, 0.607], ["Si", 0.5928, 0.1061, 0.2518], ["O", 0.1885, 0.618, 0.8302], ["Si", 0.3814, 0.4707, 0.2507], ["O", 0.4524, 0.7903, 0.3233], ["Ti", 0.3765, 0.1286, 0.3949], ["Si", 0.751, 0.1043, 0.5569], ["Si", 0.0275, 0.7884, 0.7993], ["O", 0.4063, 0.9247, 0.6653], ["O", 0.8639, 0.7397, 0.315], ["O", 0.2523, 0.0676, 0.4443], ["Ti", 0.7384, 0.56, 0.3337], ["O", 0.8177, 0.373, 0.4628], ["O", 0.4145, 0.9619, 0.5095], ["Ti", 0.8101, 0.3827, 0.5228], ["O", 0.3423, 0.4403, 0.4108], ["O", 0.8322, 0.4847, 0.7034], ["O", 0.5529, 0.4605, 0.7019], ["O", 0.2482, 0.4252, 0.2157], ["Si", 0.8304, 0.8598, 0.3328], ["O", 0.1693, 0.3634, 0.8179], ["Ti", 0.6998, 0.341, 0.4088], ["Si", 0.4926, 0.3284, 0.8377], ["O", 0.8107, 0.5387, 0.5436], ["Si", 0.8438, 0.2643, 0.32], ["Si", 0.5542, 0.0982, 0.492], ["O", 0.2726, 0.8155, 0.5856], ["O", 0.079, 0.0932, 0.5871], ["O", 0.971, 0.9985, 0.3521], ["O", 0.7267, 0.7981, 0.3787], ["O", 0.5467, 0.457, 0.7996], ["O", 0.1879, 0.9171, 0.7925], ["O", 0.4663, 0.1054, 0.2815], ["O", 0.4861, 0.6422, 0.2476], ["Si", 0.7053, 0.882, 0.4216], ["Si", 0.946, 0.9806, 0.5557], ["O", 0.6254, 0.227, 0.2125], ["Ti", 0.7668, 0.6486, 0.5818], ["O", 0.4223, 0.6324, 0.7843], ["O", 0.5715, 0.5428, 0.3395], ["O", 0.5911, 0.434, 0.6015], ["Si", 0.241, 0.084, 0.7955], ["Si", 0.0289, 0.572, 0.8525], ["O", 0.336, 0.2012, 0.5606], ["O", 0.7706, 0.5466, 0.198], ["O", 0.5617, 0.8892, 0.4165], ["Si", 0.2607, 0.8737, 0.6366], ["O", 0.2745, 0.2558, 0.6468], ["O", 0.2766, 0.6956, 0.4167], ["Ti", 0.5608, 0.8158, 0.2723], ["O", 0.6215, 0.0615, 0.5933], ["O", 0.0198, 0.2047, 0.6978], ["O", 0.9897, 0.6734, 0.7572], ["O", 0.6236, 0.3373, 0.8662], ["O", 0.6847, 0.0736, 0.504], ["Si", 0.8612, 0.1325, 0.7201], ["O", 0.8488, 0.2547, 0.748], ["O", 0.1543, 0.4596, 0.4645], ["O", 0.3099, 0.4267, 0.7321], ["O", 0.8576, 0.2744, 0.5595], ["Ti", 0.2029, 0.254, 0.7043], ["Ti", 0.635, 0.395, 0.2291], ["O", 0.7469, 0.2615, 0.364], ["Si", 0.2077, 0.3526, 0.4454], ["Ti", 0.398, 0.388, 0.3569], ["O", 0.7345, 0.1541, 0.2827], ["O", 0.6027, 0.2396, 0.6638], ["H", 0.8392, 0.635, 0.2117], ["H", 0.4171, 0.0377, 0.3062], ["H", 0.1607, 0.4004, 0.231], ["H", 0.9021, 0.4563, 0.2802], ["H", 0.0535, 0.3163, 0.9253], ["H", 0.2688, 0.6875, 0.8476], ["H", 0.7049, 0.3487, 0.8494], ["H", 0.9843, 0.5436, 0.9307]]}, "definitions": "The barrier for holes is the channel's valence edge less the insulator's, and that for electrons is the insulator's conduction edge less the channel's. By our own rule, the glass's valence edge passes over one filled level for every 20 anions, which in oxides usually puts it 0.2 to 0.7 eV under the highest, and with nitrogen can put it further. Its conduction edge passes over up to as many empty levels that are spread over fewer than ten atoms.", "run_times": ["r²SCAN and HSE06 on the channel in our DFT code, 2 runs (3 to 12 atoms): 22 to 28 s each on 16 vCPUs (AMD EPYC, Intel Xeon).", "melt, quench and vibrations of the glass with PET-MAD, 6 runs (108 atoms): 1,523 to 1,794 s each on 4 vCPUs (AMD EPYC).", "r²SCAN relaxation of the glass in our DFT code, 6 runs (108 atoms): 120 to 545 s each on 16 vCPUs (AMD EPYC, Intel Xeon).", "levels of the glass in our DFT code, once with HSE06 and twice with dielectric-dependent PBE0, 6 runs (108 atoms): 301 to 599 s each on 16 vCPUs (AMD EPYC, Intel Xeon).", "melt and quench of the film with PET-MAD, 16 runs (132 atoms): 2,053 to 3,005 s each on 4 vCPUs (AMD EPYC).", "relaxation of the sheet on the film with PET-MAD and D3, 16 runs (168 atoms): 246 to 609 s each on 4 vCPUs (AMD EPYC, Intel Xeon).", "r²SCAN+rVV10 relaxation of the stack in our DFT code, 16 runs (168 atoms): 70 to 184 s each on 16 vCPUs (AMD EPYC, Intel Xeon)."]}